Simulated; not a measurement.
{"formula": "SrGeRuO6", "space_group": "P-31c", "property": "orbital make-up of the electronic states", "method": {"name": "r²SCAN, with Löwdin's projections of the states", "program": "our DFT code", "known_error": "In our tests on 61 crystals, our DFT code and VASP agreed within 0.05 eV on a centre and 1 point on a share nine times in ten, but another choice of orbitals often changes a share by 10 to 60% of itself, and typically moves a centre by 0.1 eV, or by 0.3 for an early metal's d and 0.7 for a metal's p."}, "notes": ["Our DFT code projects the states on free atoms' orbitals, made orthogonal by Löwdin's method, and our own script averages over energy, so counts and shares are approximate.", "A shell's centre is the mean energy of the middle 80% of its filled states, over all its element's atoms, and its marks are the means around their 10% and 90% points. Its count includes its share of the bonds, so a formally empty shell has one too.", "What a shell has below the lowest energy that is counted, as in the 2s bands of N, O and F, is left out, so its count can be short.", "Energies are from the valence-band top, and states are counted down to −12 eV, or −17 for Ge 4s. A shell may have gaps between its marks, so its centre is a mean and needn't be a level. Weight in a distant band can pull a mark far out, and the centre too.", "The shares of the highest filled and the lowest empty state are means over any states that are degenerate with them. Those within 0.3 eV can differ, since a flatter band nearby can outweigh that state.", "The rest of the states lies in shells that aren't named, such as most elements' outer s, or in no orbital, as between the atoms. Most metals' empty p shells aren't projected on, so their neighbours' counts and shares take in part of that weight.", "The empty d shell of Sr is projected on for the shares, and not for the counts.", "The d shell of Sr is wide enough to take in part of the neighbours' states, so its weight in the filled states can be too high.", "The remaining notes are on the crystal's structure and ground state.", "r²SCAN can choose the wrong magnetic order, or give one to a crystal that really has none."], "caution": "The crystal's structure or ground state is in some doubt; see the notes after the results.", "values": {"filled_shells": {"Ge 4s": {"electrons_per_atom": 0.6, "centre_eV": -7.34, "lower_mark_eV": -8.0, "upper_mark_eV": -3.8}, "Ge 4p": {"electrons_per_atom": 0.9, "centre_eV": -4.85, "lower_mark_eV": -6.5, "upper_mark_eV": -2.2}, "Ru 4d": {"electrons_per_atom": 5.4, "centre_eV": -4.64, "lower_mark_eV": -6.6, "upper_mark_eV": -0.6}, "O 2p": {"electrons_per_atom": 4.9, "centre_eV": -2.93, "lower_mark_eV": -6.1, "upper_mark_eV": -1.0}}, "shares_within_0.3_eV_of_the_valence_band_top_percent": {"O 2p": 57, "Ru 4d": 37, "Sr 4d": 1, "Ge 4p": 1, "the rest": 3}, "shares_within_0.3_eV_of_the_conduction_band_bottom_percent": {"O 2p": 52, "Ru 4d": 42, "Sr 4d": 1, "Ge 4p": 1, "the rest": 3}, "shares_of_the_highest_filled_state_percent": {"O 2p": 59, "Ru 4d": 36, "Sr 4d": 1, "Ge 4p": 1, "the rest": 2}, "shares_of_the_lowest_empty_state_percent": {"O 2p": 50, "Ru 4d": 43, "Sr 4d": 3, "Ge 4p": 1, "the rest": 2}}, "structure": {"cell": {"a": 5.073, "c": 10.736}, "sites": [["Sr", "2b", 0, 0, 0], ["Ge", "2c", "1/3", "2/3", 0.25], ["Ru", "2d", "2/3", "1/3", 0.25], ["O", "12i", 0.0026, 0.3878, 0.1505]], "relaxed_in": "r²SCAN", "starting_structure": "a calculated one from the Alexandria database"}, "ground_state": {"method": "r²SCAN", "program": "our DFT code", "energy_above_hull_meV_per_atom": 52, "magnetic_order": "antiferromagnetic"}, "notes_on_the_results": {"notes": ["The remaining notes are on the crystal's structure and ground state.", "A distortion to a lower symmetry strains the crystal by up to 2.6% and shifts atoms by up to 0.09 Å, which is averaged out in the structure that is given.", "Without a U, the gap in r²SCAN of a compound with moments on an open d shell can be several times too narrow.", "The ground state leaves out spin–orbit coupling, which is strong on Ru, and can change or remove the moments, and with them the order and any gap."]}, "run_times": {"this_property": ["Our DFT code, r²SCAN single point with density of states, 2 runs (36 atoms, 72 k-points, 462-point k-mesh for the density of states, spin-polarised): 3.1 to 5.2 min each on 16 vCPUs (AMD EPYC).", "Of these, the runs added for the analysis of the shells (methods run: r²SCAN) used 49 vCPU-minutes.", "Of these, the runs added for the analysis of the band edges (methods run: r²SCAN) used 83 vCPU-minutes.", "A calculation may also rest on runs that weren't added for it."]}}